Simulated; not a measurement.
{"formula": "FeI2", "space_group": "C2/m", "property": "refractive index and optical absorption", "method": {"name": "r²SCAN+U+rVV10 by independent particles, moved to HSE06's gap, without excitons, local fields, phonons or spin–orbit coupling", "program": "dft", "known_error": "We have no test on magnets, and in our tests on 54 other crystals with direct gaps over 1.2 eV, it missed the refractive index measured below the gap by 3% on average."}, "notes": ["Those differ slightly, which adds to the error of any difference between the runs, and can by itself fail a check.", "In a magnet one shift for all transitions is crude, and those within an ion's own shell, which colour many such crystals, are missing. Local fields would lower the index and the absorption most for light polarised perpendicular to its layers. In our tests on four layered semiconductors, that index less the one within the layers was 0.2 to 0.6 too high, so a large birefringence may be half the real one, and a small one many times too small or of the wrong sign. If p, d or f levels of I form a band edge, spin–orbit coupling mixes them, which can brighten a weak or forbidden transition, though not one that parity forbids, and can shrink the spread between polarisations.", "Spin–orbit coupling, which is left out, narrows the band gap by an estimated 0.15 eV, and may move the onsets by as much.", "The onsets share the error of HSE06's gap. In our tests on 44 magnetic insulators of 3d metals, HSE06 missed the measured gap, mostly an edge of absorption, by 0.7 eV on average, and was usually too wide.", "The remaining notes are on the crystal's structure and ground state.", "In our tests on five chlorides and bromides, the gap in r²SCAN with a U was up to 1.5 eV too narrow.", "With spin–orbit coupling a gap in r²SCAN+U+rVV10 is usually too narrow, so it needn't be nearer the real one than the gap without.", "r²SCAN+U+rVV10 can choose the wrong magnetic order, or give one to a crystal that really has none.", "With a U, an order of the d orbitals can distort a crystal far more than it really does."], "caution": "The crystal's structure or ground state is in some doubt; see the notes after the results.", "structure": {"cell": {"a": 6.956, "b": 4.119, "c": 6.773, "beta": 90.5}, "sites": [["Fe", "2a", 0, 0, 0], ["I", "4i", 0.3326, 0, 0.2397]], "relaxed_in": "r²SCAN+U+rVV10 (U = 2.5 eV on Fe)", "starting_structure": "a calculated one from the Materials Project"}, "values": {"refractive_index_at_long_wavelengths": 2.24, "electronic_permittivity": 5.02, "refractive_index_at_589_nm": 2.35, "refractive_index_at_589_nm_by_polarisation": {"at 16° from c": 2.27, "along b": 2.35, "at 17° from a": 2.45}, "birefringence_at_long_wavelengths": 0.138, "birefringence_at_589_nm": 0.183, "abbe_number": 14, "onset_of_direct_absorption_at_1_per_μm_eV": 3.3, "onset_above_band_gap_eV": 0.38, "onset_of_direct_absorption_at_10_per_μm_eV": 3.52, "direct_absorption_at_589_nm_per_μm": 0, "efficiency_of_an_ideal_solar_cell_0.5_μm_thick_by_direct_absorption_percent": 2.3}, "ground_state": {"method": "r²SCAN+U+rVV10", "program": "dft", "energy_above_hull_meV_per_atom": 0, "magnetic_order": "antiferromagnetic"}, "notes_on_the_results": {"notes": ["Every transition is moved up by 0.66 eV, which makes the least direct gap 3.12 eV, as in HSE06. The band gap in HSE06 is 2.93 eV, and without phonons nothing is absorbed between the two. The spectrum's run in the DFT code moved the transitions up by 0.01 eV, and our own script moved them from there to HSE06's direct gap, keeping their dipoles and finding the change in ε₁ by the Kramers–Kronig relation.", "The transition across r²SCAN+U+rVV10's least direct gap is weak: its Kane energy 2|p|²/m is 0.17 eV, as a mean over polarisations. The first transition at that point whose mean Kane energy is 1 eV or more lies 0.53 eV higher.", "Some polarisation reaches 1 per μm at 3.14 eV, and at 3.39 eV all of them do, a spread of 0.25 eV. The first polarisation lies along b and the last at 26° from c, 89° apart. In between, the strongest absorption falls back to 1.4 per μm, at 3.30 eV.", "Up to 10 eV, the mean ε₂, smoothed, has peaks of 3.9 at 3.8 eV, 3.5 at 4.8 eV and 9.0 at 6.9 eV.", "The mean indices, the absorption, its onsets and the efficiency are from n and k averaged over the three principal polarisations, whose permittivities are the eigenvalues of the complex tensor. The electronic permittivity is the mean of those eigenvalues in the static limit, and so needn't be the mean index squared.", "Sunlight (AM1.5G) offers 2.3 mA/cm² above the band gap of 2.93 eV, of which a film 500 nm thick on a mirror, with no reflection at its front, absorbs 1.0 by direct transitions. With only the radiative loss of a perfect absorber with that gap, a film's efficiency would be 2.3%.", "The remaining notes are on the crystal's structure and ground state.", "The crystal's relaxation began in space group P-3m1 with 3 atoms in the primitive cell, and didn't keep that symmetry.", "An estimate puts this formula's other structure higher. It rests on a stored DFT result in the DFT code's r²SCAN+U, shifted by a fit to the scale of the DFT code's r²SCAN+U+rVV10. Only the shift depends on a structure that a learned potential relaxed.", "In rougher runs, whose k-points may differ, another magnetic order has nearly the lowest one's energy, and a gap in r²SCAN+U+rVV10 that is about 0.4 eV narrower."]}, "run_times": {"this_property": ["HSE06 single point with band energies (6 atoms, 45 k-points, bands at 10 k-points, spin-polarised): 37 s on 16 vCPUs (AMD EPYC).", "PBEsol+U single point, 2 runs (6 atoms, 16 k-points, spin-polarised): 7 to 11 s each on 4 vCPUs (AMD EPYC).", "PBEsol+U search for the lowest filling of the orbitals (6 atoms, 16 k-points, spin-polarised, light settings): 14 s on 4 vCPUs (AMD EPYC).", "HSE06 single point with band energies, 2 runs (6 atoms, 45 k-points, bands at 10 k-points, spin-polarised): 4.4 to 8.2 min each on 16 vCPUs (Intel Xeon).", "r²SCAN+U+rVV10 single point with independent-particle optics, 2 runs (6 atoms, 192 k-points, spin-polarised): 51 s (1 k-point for the optics, 23 empty bands) and 5.8 min (45 empty bands) on 16 vCPUs (AMD EPYC).", "Together these used 5.4 vCPU-hours.", "Of these, the runs added for a hybrid functional (methods run: HSE06, PBEsol+U) used 3.6 vCPU-hours.", "Of these, the runs added for an absorption spectrum (methods run: r²SCAN+U+rVV10) used 1.8 vCPU-hours.", "A calculation may also rest on runs that weren't added for it."]}}